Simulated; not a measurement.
{"material": "amorphous Cu₄₃B₃₀Ni₁₆Zr₁₁", "nominal_atomic_percent": {"B": 30.0, "Cu": 43.0, "Ni": 16.0, "Zr": 11.0}, "how_its_cells_were_made": "The learned potential PET-MAD-S 1.6 cooled 6 melts of about 100 atoms (starting temperature 2900 to 3200 K) at 81 to 87 K/ps, with its pressure corrected to DFT's, to 45% of their starting temperature, and then to 300 K in a few ps. VASP, in r²SCAN at one k-point, without spin, then relaxed each glass's atoms and volume at 0 K. So fast a quench leaves more disorder than a real glass has, and the composition may really crystallise or unmix.", "cell": "Number 6 of 6. One cell's values scatter about the glass's.", "atoms_in_the_cell": {"B": 30, "Cu": 44, "Ni": 16, "Zr": 11}, "structure": {"method": "A learned potential's quench, relaxed in r²SCAN by VASP.", "cubic_cell_side_angstrom": 10.326, "positions_angstrom": {"B": [[0.23, 7.09, 9.56], [8.81, 6.95, 9.29], [4.91, 1.92, 2.42], [0.28, 5.3, 6.01], [7.2, 0.01, 4.13], [5.64, 2.69, 9.63], [3.01, 0.32, 0.42], [0.73, 8.13, 2.93], [9.0, 3.98, 8.15], [2.42, 9.39, 9.83], [10.02, 9.46, 6.59], [5.59, 7.34, 0.59], [1.24, 6.62, 5.45], [7.75, 8.36, 9.46], [5.33, 6.92, 9.28], [2.31, 4.99, 1.09], [3.56, 4.26, 7.07], [3.1, 9.14, 5.92], [9.31, 2.56, 9.04], [8.11, 5.32, 8.53], [1.61, 7.94, 10.08], [1.63, 5.2, 2.64], [8.0, 2.87, 5.21], [3.34, 5.32, 2.47], [9.91, 1.04, 2.33], [1.5, 2.14, 5.51], [0.46, 2.17, 9.75], [8.5, 0.06, 7.04], [5.96, 8.57, 9.49], [4.65, 5.35, 6.25]], "Cu": [[6.62, 2.18, 3.71], [1.51, 0.41, 6.78], [6.59, 8.5, 3.32], [4.57, 0.05, 9.09], [0.96, 6.73, 1.35], [5.18, 6.09, 4.42], [3.37, 7.09, 5.75], [3.29, 2.26, 6.61], [1.25, 2.04, 3.54], [2.55, 0.45, 4.75], [9.06, 8.6, 3.29], [5.72, 1.92, 7.7], [10.06, 0.64, 8.38], [7.32, 4.51, 4.11], [3.13, 0.73, 2.47], [8.49, 2.27, 7.14], [7.12, 5.97, 10.19], [1.23, 1.33, 1.09], [2.1, 3.34, 10.24], [4.06, 2.23, 4.29], [2.06, 5.83, 9.52], [4.34, 7.13, 2.22], [8.84, 6.81, 1.4], [6.45, 9.7, 7.51], [6.54, 2.36, 1.24], [6.05, 4.46, 7.95], [7.52, 6.77, 4.73], [2.19, 1.08, 9.04], [7.89, 4.35, 1.67], [3.55, 8.84, 3.8], [9.58, 7.36, 6.03], [6.62, 6.27, 2.32], [8.87, 2.73, 3.13], [0.47, 3.65, 2.1], [4.53, 0.27, 6.28], [5.42, 8.49, 5.42], [7.93, 0.35, 2.22], [7.87, 8.98, 5.59], [4.32, 8.42, 7.63], [3.04, 3.21, 2.21], [2.41, 8.76, 1.57], [10.11, 3.39, 5.16], [5.16, 4.11, 2.96], [5.61, 3.54, 5.67]], "Ni": [[10.05, 5.91, 7.96], [1.18, 8.64, 5.07], [7.26, 8.56, 0.97], [7.5, 3.4, 9.51], [5.28, 0.24, 3.82], [4.25, 1.89, 0.48], [3.95, 3.27, 8.71], [8.49, 4.78, 6.36], [0.87, 10.04, 2.97], [3.69, 7.77, 9.97], [1.98, 5.62, 7.11], [9.18, 1.99, 0.74], [7.01, 1.02, 5.81], [2.17, 6.89, 3.55], [4.13, 5.97, 8.07], [9.09, 8.71, 8.13]], "Zr": [[6.85, 6.99, 7.39], [9.91, 4.68, 10.27], [2.48, 4.45, 4.83], [1.53, 8.19, 7.74], [9.97, 9.2, 0.55], [0.97, 3.29, 7.61], [9.6, 0.72, 4.87], [7.49, 0.61, 9.54], [4.65, 4.92, 0.31], [9.87, 5.83, 3.72], [5.12, 9.73, 1.37]]}}, "density": {"method": "The volume that VASP's r²SCAN gave after the learned potential's quench.", "known_error": "Against 31 measured amorphous metals it was 3% high on average, and its root-mean-square error in a change was 9%.", "g_per_cm3": 7.64}, "resistivity": {"method": "Calculated by the Kubo–Greenwood formula, in r²SCAN without spin, by our plane-wave PAW DFT code, at 500 eV on a shifted 3×3×3 mesh. The formula's delta function is broadened to a half-width of 0.1 eV at 1/e of its height. The conductivity is averaged over the axes. The structure is VASP's relaxed one, with no thermal motion, so the temperature enters only by the Fermi function. Spin–orbit coupling, localisation beyond the cell, and a real sample's impurities, voids and surfaces are left out.", "known_error": "It narrowly missed our bar on 93 measured amorphous metals with under 40% of Mn, Fe and Co. It was about 10% low on average, and the root-mean-square error of the logarithm was 26% (32% among films), against 53% for one constant. By a split made afterwards, the 71 that are based on transition metals give 21% against 28%, with 83% of clearly different pairs in the right order, where our bar is 85%. All ten that measure over 300 µΩ cm came out at 0.4 to 0.7 of that. Only one of the 93 held nitrogen, and none was a boride or phosphide of an early transition metal.", "cautions": ["Some of these results are doubtful; see the notes after them."], "at_300_k_microohm_cm": 160.0, "at_other_broadenings_microohm_cm": {"0.05 eV": 194.0, "0.2 eV": 161.0, "0.4 eV": 166.0}, "notes_on_the_results": {"cautions": ["Halving or doubling the broadening changes it by over a fifth, so it isn't converged.", "Among the checked alloys that were calculated at 100 to 200 µΩ cm, one constant did as well as this method (22%), so a small difference from another such alloy may not be real."]}}, "density_of_states": {"method": "Our sums over the same levels, in r²SCAN without spin, by our plane-wave PAW DFT code, each broadened by exp(−x²/s²) with s = 0.15 eV, and counting both spins.", "known_error": "It wasn't checked against measurements. A measured Sommerfeld coefficient is larger than the bare one, by the electrons' coupling to vibrations and spins.", "at_the_fermi_level_per_ev_and_atom": 0.38}, "run_times": ["r²SCAN ground state and Kubo–Greenwood sums in our DFT code (101 atoms): 172 s on 16 vCPUs (AMD EPYC)."]}